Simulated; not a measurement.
{"series": "Core levels after adsorption of HfF4 on metals with adsorbed O", "what_changes": "the metal, with its usual cover of O", "about": "These values are gathered from the members' own records, and the series may have further members that aren't given here. A pair of members is compared in the methods that have both. The methods disagree on it if two put it in opposite orders, each by more than any stated margin, and it's otherwise too close to tell if one is within that margin. Signs are counted likewise. A percentage is null where the mean size is within the margin. Agreement between methods doesn't show that they're right.", "quantities": [{"quantity": "Hf 4f7/2 binding energy from the Fermi level, in eV", "methods_and_checks": ["Plane-wave PAW DFT in VASP 6.6.1, as the difference of total energies with and without a core hole, corrected on a surface for the hole's periodic images. Each functional takes the same structure, which r²SCAN+rVV10 in our DFT code relaxed, mostly from a learned potential's proposal. Each element's binding energies are tied to one measured line, so the functionals' agreement on their size shows little, and it's their changes between members that test them. The runs have a frozen core, and on our test molecules r²SCAN's 2p shifts of Al, Si, P and S were on average 6 to 7% larger than all-electron PySCF's, by up to 0.6 eV, and some metals' were off by as large a share or more. A small shift whose initial- and final-state parts nearly cancel can be off by a larger one. A member with unlike atoms of an element gives the sort that its note names. Unless the quantity names an element, that atom can be of another element from one member to the next, as the one that binds comes first. Outside metals each face has its own zero, its vacuum level, so a change of binding energy between faces includes that of their potentials, and spectra wouldn't show it as it stands. Members can differ in their site and coverage, and their own records have the known errors."], "members": [{"member": "Mo(110), with half a layer of O in threefold hollows (2×1)", "note": "4f7/2 of Hf in HfF4, bonded to 4 F, and to 2 O of the surface; its sort is unchecked against measurements", "r²SCAN": 17.1, "RPBE": 16.87, "PBEsol": 16.71}, {"member": "Ru(0001), with a quarter layer of O in hcp hollows (2×2)", "note": "4f7/2 of Hf in HfF4, bonded to 4 F, and to O of the surface; its sort is unchecked against measurements", "r²SCAN": 16.51, "RPBE": 16.32, "PBEsol": 16.17}], "agreement": {"margin": 0.1, "all methods": {"on_each_member's_sign": {"agree": 2, "disagree": 0}, "on_each_pair's_order": {"agree": 1, "disagree": 0}}, "RPBE against r²SCAN": {"on_each_member's_sign": {"agree": 2, "disagree": 0}, "on_each_pair's_order": {"agree": 1, "disagree": 0}, "mean_difference": -0.21, "mean_absolute_difference_as_percent_of_the_mean_size": 1.2, "mean_absolute_difference_in_changes_between_members_as_percent_of_their_mean_size": 6.8}, "PBEsol against r²SCAN": {"on_each_member's_sign": {"agree": 2, "disagree": 0}, "on_each_pair's_order": {"agree": 1, "disagree": 0}, "mean_difference": -0.365, "mean_absolute_difference_as_percent_of_the_mean_size": 2.2, "mean_absolute_difference_in_changes_between_members_as_percent_of_their_mean_size": 8.5}}}, {"quantity": "shift from free HfF4's Hf bonded to 4 F, in eV", "methods_and_checks": ["Plane-wave PAW DFT in VASP 6.6.1, as the difference of total energies with and without a core hole, corrected on a surface for the hole's periodic images. Each functional takes the same structure, which r²SCAN+rVV10 in our DFT code relaxed, mostly from a learned potential's proposal. Each element's binding energies are tied to one measured line, so the functionals' agreement on their size shows little, and it's their changes between members that test them. The runs have a frozen core, and on our test molecules r²SCAN's 2p shifts of Al, Si, P and S were on average 6 to 7% larger than all-electron PySCF's, by up to 0.6 eV, and some metals' were off by as large a share or more. A small shift whose initial- and final-state parts nearly cancel can be off by a larger one. A member with unlike atoms of an element gives the sort that its note names. Unless the quantity names an element, that atom can be of another element from one member to the next, as the one that binds comes first. Outside metals each face has its own zero, its vacuum level, so a change of binding energy between faces includes that of their potentials, and spectra wouldn't show it as it stands. Members can differ in their site and coverage, and their own records have the known errors."], "members": [{"member": "Mo(110), with half a layer of O in threefold hollows (2×1)", "note": "4f7/2 of Hf in HfF4, bonded to 4 F, and to 2 O of the surface; counted from free HfF4's Hf bonded to 4 F; its sort is unchecked against measurements", "r²SCAN": -3.01, "RPBE": -3.03, "PBEsol": -2.99}, {"member": "Ru(0001), with a quarter layer of O in hcp hollows (2×2)", "note": "4f7/2 of Hf in HfF4, bonded to 4 F, and to O of the surface; counted from free HfF4's Hf bonded to 4 F; its sort is unchecked against measurements", "r²SCAN": -3.49, "RPBE": -3.46, "PBEsol": -3.38}], "agreement": {"margin": 0.1, "all methods": {"on_each_member's_sign": {"agree": 2, "disagree": 0}, "on_each_pair's_order": {"agree": 1, "disagree": 0}}, "RPBE against r²SCAN": {"on_each_member's_sign": {"agree": 2, "disagree": 0}, "on_each_pair's_order": {"agree": 1, "disagree": 0}, "mean_difference": 0.005, "mean_absolute_difference_as_percent_of_the_mean_size": 0.8, "mean_absolute_difference_in_changes_between_members_as_percent_of_their_mean_size": 10.4}, "PBEsol against r²SCAN": {"on_each_member's_sign": {"agree": 2, "disagree": 0}, "on_each_pair's_order": {"agree": 1, "disagree": 0}, "mean_difference": 0.065, "mean_absolute_difference_as_percent_of_the_mean_size": 2.0, "mean_absolute_difference_in_changes_between_members_as_percent_of_their_mean_size": 18.8}}}, {"quantity": "F 1s binding energy from the Fermi level, in eV", "methods_and_checks": ["Plane-wave PAW DFT in VASP 6.6.1, as the difference of total energies with and without a core hole, corrected on a surface for the hole's periodic images. Each functional takes the same structure, which r²SCAN+rVV10 in our DFT code relaxed, mostly from a learned potential's proposal. Each element's binding energies are tied to one measured line, so the functionals' agreement on their size shows little, and it's their changes between members that test them. The runs have a frozen core, and on our test molecules r²SCAN's 2p shifts of Al, Si, P and S were on average 6 to 7% larger than all-electron PySCF's, by up to 0.6 eV, and some metals' were off by as large a share or more. A small shift whose initial- and final-state parts nearly cancel can be off by a larger one. A member with unlike atoms of an element gives the sort that its note names. Unless the quantity names an element, that atom can be of another element from one member to the next, as the one that binds comes first. Outside metals each face has its own zero, its vacuum level, so a change of binding energy between faces includes that of their potentials, and spectra wouldn't show it as it stands. Members can differ in their site and coverage, and their own records have the known errors."], "members": [{"member": "Mo(110), with half a layer of O in threefold hollows (2×1)", "note": "1s of F in HfF4, bonded to Hf, and to Mo of the surface; its sort is unchecked against measurements", "r²SCAN": 684.6, "RPBE": 684.51, "PBEsol": 684.56}, {"member": "Ru(0001), with a quarter layer of O in hcp hollows (2×2)", "note": "1s of F in HfF4, bonded to Hf, and to Ru of the surface; its sort is unchecked against measurements", "r²SCAN": 684.03, "RPBE": 683.97, "PBEsol": 684.03}], "agreement": {"margin": 0.1, "all methods": {"on_each_member's_sign": {"agree": 2, "disagree": 0}, "on_each_pair's_order": {"agree": 1, "disagree": 0}}, "RPBE against r²SCAN": {"on_each_member's_sign": {"agree": 2, "disagree": 0}, "on_each_pair's_order": {"agree": 1, "disagree": 0}, "mean_difference": -0.075, "mean_absolute_difference_as_percent_of_the_mean_size": 0.0, "mean_absolute_difference_in_changes_between_members_as_percent_of_their_mean_size": 5.3}, "PBEsol against r²SCAN": {"on_each_member's_sign": {"agree": 2, "disagree": 0}, "on_each_pair's_order": {"agree": 1, "disagree": 0}, "mean_difference": -0.02, "mean_absolute_difference_as_percent_of_the_mean_size": 0.0, "mean_absolute_difference_in_changes_between_members_as_percent_of_their_mean_size": 7.0}}}, {"quantity": "shift from free HfF4's F bonded to Hf, in eV", "methods_and_checks": ["Plane-wave PAW DFT in VASP 6.6.1, as the difference of total energies with and without a core hole, corrected on a surface for the hole's periodic images. Each functional takes the same structure, which r²SCAN+rVV10 in our DFT code relaxed, mostly from a learned potential's proposal. Each element's binding energies are tied to one measured line, so the functionals' agreement on their size shows little, and it's their changes between members that test them. The runs have a frozen core, and on our test molecules r²SCAN's 2p shifts of Al, Si, P and S were on average 6 to 7% larger than all-electron PySCF's, by up to 0.6 eV, and some metals' were off by as large a share or more. A small shift whose initial- and final-state parts nearly cancel can be off by a larger one. A member with unlike atoms of an element gives the sort that its note names. Unless the quantity names an element, that atom can be of another element from one member to the next, as the one that binds comes first. Outside metals each face has its own zero, its vacuum level, so a change of binding energy between faces includes that of their potentials, and spectra wouldn't show it as it stands. Members can differ in their site and coverage, and their own records have the known errors."], "members": [{"member": "Mo(110), with half a layer of O in threefold hollows (2×1)", "note": "1s of F in HfF4, bonded to Hf, and to Mo of the surface; counted from free HfF4's F bonded to Hf; its sort is unchecked against measurements", "r²SCAN": -2.91, "RPBE": -3.01, "PBEsol": -2.9}, {"member": "Ru(0001), with a quarter layer of O in hcp hollows (2×2)", "note": "1s of F in HfF4, bonded to Hf, and to Ru of the surface; counted from free HfF4's F bonded to Hf; its sort is unchecked against measurements", "r²SCAN": -3.36, "RPBE": -3.43, "PBEsol": -3.29}], "agreement": {"margin": 0.1, "all methods": {"on_each_member's_sign": {"agree": 2, "disagree": 0}, "on_each_pair's_order": {"agree": 1, "disagree": 0}}, "RPBE against r²SCAN": {"on_each_member's_sign": {"agree": 2, "disagree": 0}, "on_each_pair's_order": {"agree": 1, "disagree": 0}, "mean_difference": -0.085, "mean_absolute_difference_as_percent_of_the_mean_size": 2.7, "mean_absolute_difference_in_changes_between_members_as_percent_of_their_mean_size": 6.7}, "PBEsol against r²SCAN": {"on_each_member's_sign": {"agree": 2, "disagree": 0}, "on_each_pair's_order": {"agree": 1, "disagree": 0}, "mean_difference": 0.04, "mean_absolute_difference_as_percent_of_the_mean_size": 1.3, "mean_absolute_difference_in_changes_between_members_as_percent_of_their_mean_size": 13.3}}}, {"quantity": "shift from the substrate's own line, of a surface atom that the species has changed, in eV", "methods_and_checks": ["Plane-wave PAW DFT in VASP 6.6.1, as the difference of total energies with and without a core hole, corrected on a surface for the hole's periodic images. Each functional takes the same structure, which r²SCAN+rVV10 in our DFT code relaxed, mostly from a learned potential's proposal. Each element's binding energies are tied to one measured line, so the functionals' agreement on their size shows little, and it's their changes between members that test them. The runs have a frozen core, and on our test molecules r²SCAN's 2p shifts of Al, Si, P and S were on average 6 to 7% larger than all-electron PySCF's, by up to 0.6 eV, and some metals' were off by as large a share or more. A small shift whose initial- and final-state parts nearly cancel can be off by a larger one. A member with unlike atoms of an element gives the sort that its note names. Unless the quantity names an element, that atom can be of another element from one member to the next, as the one that binds comes first. Outside metals each face has its own zero, its vacuum level, so a change of binding energy between faces includes that of their potentials, and spectra wouldn't show it as it stands. Members can differ in their site and coverage, and their own records have the known errors."], "members": [{"member": "Mo(110), with half a layer of O in threefold hollows (2×1)", "note": "3d5/2 of surface Mo bonded to O and 10 Mo, and to F of the species; its sort is unchecked against measurements", "r²SCAN": 0.24, "RPBE": 0.19, "PBEsol": 0.2}, {"member": "Ru(0001), with a quarter layer of O in hcp hollows (2×2)", "note": "3d5/2 of surface Ru bonded to 9 Ru, and to F of the species; its sort is unchecked against measurements", "r²SCAN": -0.35, "RPBE": -0.33, "PBEsol": -0.3}], "agreement": {"margin": 0.1, "all methods": {"on_each_member's_sign": {"agree": 2, "disagree": 0}, "on_each_pair's_order": {"agree": 1, "disagree": 0}}, "RPBE against r²SCAN": {"on_each_member's_sign": {"agree": 2, "disagree": 0}, "on_each_pair's_order": {"agree": 1, "disagree": 0}, "mean_difference": -0.015, "mean_absolute_difference_as_percent_of_the_mean_size": 11.9, "mean_absolute_difference_in_changes_between_members_as_percent_of_their_mean_size": 11.9}, "PBEsol against r²SCAN": {"on_each_member's_sign": {"agree": 2, "disagree": 0}, "on_each_pair's_order": {"agree": 1, "disagree": 0}, "mean_difference": 0.005, "mean_absolute_difference_as_percent_of_the_mean_size": 15.3, "mean_absolute_difference_in_changes_between_members_as_percent_of_their_mean_size": 15.3}}}]}